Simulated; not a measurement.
{"material": "amorphous C₉₃H₇ at 2.508 g/cm³", "nominal_atomic_percent": {"C": 93.0, "H": 7.0}, "how_its_cells_were_made": "Learned potentials (NEPs) cooled 6 melts of about 106 atoms (starting temperature 4000 K) at 140 to 560 K/ps, at the stated density. Of several coolings of each, the amorphous one of lowest energy was annealed by the learned potential PET-MAD. The amorphous ones were 4 from NEP89. VASP, in r²SCAN+rVV10 without spin, then relaxed each glass's atoms at 0 K. Springs hindered gas molecules from forming while it was hot. The density is an input. So fast a quench leaves far more dangling bonds than a real film has, and the composition may really crystallise or unmix.", "cell": "Number 2 of 4. One cell's values scatter about the glass's.", "atoms_in_the_cell": {"C": 99, "H": 8}, "structure": {"method": "A learned potential's quench, last relaxed in r²SCAN+rVV10 by our DFT code.", "cubic_cell_side_angstrom": 9.255, "positions_angstrom": {"C": [[4.36, 2.19, 6.9], [6.05, 7.33, 7.6], [4.39, 4.48, 3.29], [8.63, 5.53, 0.48], [3.2, 3.83, 9.18], [5.97, 1.03, 0.77], [6.16, 8.6, 3.66], [4.94, 6.52, 6.94], [1.91, 3.35, 4.74], [4.44, 6.11, 0.58], [2.89, 4.0, 1.36], [0.9, 5.56, 4.48], [1.71, 8.23, 8.18], [3.68, 0.63, 0.41], [8.79, 6.86, 0.81], [8.63, 3.21, 4.87], [6.01, 4.04, 7.46], [1.2, 1.06, 4.15], [9.16, 4.36, 1.01], [7.07, 1.24, 1.59], [6.81, 4.9, 3.94], [6.37, 5.83, 5.07], [5.15, 5.78, 5.66], [9.17, 7.36, 2.15], [5.95, 1.42, 4.9], [5.47, 8.69, 8.2], [2.52, 6.54, 6.33], [5.92, 2.88, 2.66], [3.12, 8.11, 7.92], [4.15, 7.72, 2.43], [3.56, 7.16, 7.06], [7.33, 7.55, 6.7], [7.58, 5.39, 8.75], [0.53, 6.8, 5.01], [8.01, 7.57, 9.04], [7.08, 2.18, 2.54], [0.76, 1.84, 1.97], [0.46, 2.02, 0.58], [2.49, 0.16, 0.89], [9.06, 3.21, 0.23], [3.6, 1.1, 7.13], [5.69, 3.83, 3.77], [4.16, 3.11, 5.71], [8.21, 0.36, 4.92], [4.71, 1.43, 1.07], [4.75, 2.55, 1.97], [6.42, 3.19, 6.26], [2.02, 8.85, 2.25], [7.18, 5.88, 2.77], [0.26, 1.34, 7.53], [1.86, 4.73, 5.02], [2.72, 1.12, 4.72], [8.52, 2.29, 7.29], [5.8, 6.42, 0.72], [7.25, 1.29, 5.34], [0.75, 2.64, 4.21], [1.92, 4.99, 1.79], [7.79, 2.54, 5.98], [3.62, 6.73, 1.53], [5.28, 0.32, 4.23], [1.02, 0.86, 6.41], [2.22, 6.36, 1.75], [7.37, 6.73, 5.45], [3.31, 8.68, 3.04], [4.13, 4.66, 6.11], [2.81, 5.29, 5.84], [7.94, 0.13, 1.44], [7.26, 4.23, 8.2], [3.8, 0.28, 4.01], [0.64, 4.35, 2.3], [6.25, 6.7, 2.05], [7.82, 8.63, 3.88], [2.99, 2.6, 4.95], [3.86, 5.16, 8.74], [9.23, 5.11, 3.45], [8.48, 6.37, 3.13], [0.33, 0.56, 5.22], [6.29, 0.0, 9.1], [1.49, 9.22, 9.1], [8.19, 4.29, 4.19], [8.25, 3.2, 8.32], [8.39, 7.15, 4.46], [6.75, 6.61, 8.81], [5.53, 7.67, 2.77], [0.75, 2.92, 2.75], [8.74, 8.82, 2.53], [8.56, 7.61, 7.63], [7.54, 8.78, 0.29], [5.67, 2.56, 7.43], [3.81, 3.57, 2.25], [1.4, 7.44, 2.07], [4.76, 5.02, 7.5], [2.43, 0.92, 6.22], [0.66, 7.71, 7.33], [5.53, 2.9, 5.07], [3.99, 0.03, 8.23], [0.87, 0.52, 2.75], [1.22, 7.12, 6.16], [0.66, 1.07, 8.85]], "H": [[3.69, 4.87, 4.0], [3.88, 3.0, 9.04], [7.28, 8.59, 6.32], [4.72, 5.37, 2.75], [2.99, 5.71, 8.39], [7.9, 2.29, 3.2], [2.33, 3.66, 8.53], [6.2, 1.93, 8.11]]}}, "density": {"method": "It's an input.", "g_per_cm3": 2.51}, "pressure": {"method": "The static pressure at that density, in r²SCAN+rVV10 by our DFT code.", "known_error": "It was within 1.5 GPa of VASP's in 19 films. It depends on the quench, and isn't a prediction of a deposited film's stress.", "gpa": 5.2}, "thermal_conductivity": {"method": "Calculated by the harmonic theory of Allen and Feldman, in r²SCAN+rVV10 without spin, by our plane-wave PAW DFT code. That relaxed the cell's atoms again at its volume, to 0.003 eV/Å, and found its force constants by perturbation theory, at 500 eV and the k-point (¼, ¼, ¼). They were interpolated to 4×4×4 wavevectors. The long-ranged forces of the Born charges are left out in this cell, where the filled and empty levels at that k-point, which may be a defect's, lie within 0.5 eV, and the levels there are smeared by 0.05 eV. A mode's diffusivity sums its couplings to the others by the heat flux, and we gave that sum's delta function a Gaussian's standard deviation of 2.8 meV, which is four spacings of the lower half of the modes. The modes have Bose–Einstein statistics, and the structure is frozen at every temperature. Anharmonicity, the long free paths of sound waves, any electrons' heat and a film's interfaces are left out.", "known_error": "It failed its check, and can read far too low. For 17 films of silicon nitride, silicon and carbon at room temperature, it gave a median 0.7 of the measured value, and 0.4 to 1.0 for eight in ten. It told them apart no better than one constant does. Hydrogenated silicon came out at a third of the measured value, and a bulk diamond-like carbon at under a tenth. Three carbon films read 0.8 to 1.5 at room temperature, and 0.4 to 0.9 at 100 K.", "cautions": ["Some of these results are doubtful; see the notes after them."], "at_300_k_w_per_m_k": 1.93, "along_x_y_and_z_at_300_k_w_per_m_k": [2.14, 1.9, 1.76], "by_temperature_w_per_m_k": {"100 K": 0.446, "150 K": 0.844, "200 K": 1.25, "250 K": 1.62, "300 K": 1.93, "400 K": 2.41, "500 K": 2.73, "600 K": 2.94}, "notes_on_the_results": {"cautions": ["In this cell, halving or doubling the Gaussian changes the value at 100 K by 30%."]}}, "notes_on_the_results": {"remarks": ["2 of the 6 melts ended with crystallites or stacked layers, and are left out."]}, "run_times": ["r²SCAN+rVV10 relaxation, perturbation theory and Allen–Feldman sums in our DFT code (107 atoms): 344 s on 16 vCPUs (AMD EPYC)."]}